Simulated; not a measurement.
{"formula": "Li3MgRh2O6", "space_group": "C2/m", "property": "band gap", "method": {"name": "HSE06, without phonons or spin–orbit coupling", "program": "dft", "known_error": "We have no test on such magnets, and in our tests on 44 magnetic insulators of 3d metals HSE06 missed the measured gap by 0.7 eV on average."}, "notes": ["Whether the gap is direct is judged in the zone of the magnetic cell, which is twice as large as the crystal's primitive cell and folds its bands.", "In our tests on eight semiconductors of Ru or Ir, HSE06's gaps were 0.3 eV wider than measured on average, and r²SCAN's were the nearer in six.", "An atomic sphere holds only a third to three quarters of a 4d or 5d ion's spin.", "The remaining notes are on the crystal's structure and ground state.", "Without a U, r²SCAN can turn an insulating oxide or halide with moments into a metal.", "r²SCAN can give a metal moments that are too large, or that the real one lacks, and can choose the wrong order."], "caution": "Some of these results are doubtful; see the notes after them.", "structure": {"cell": {"a": 5.131, "b": 8.889, "c": 5.104, "beta": 109.52}, "sites": [["Li", "2a", 0, 0, 0], ["Li", "4g", 0, 0.3293, 0], ["Mg", "2d", 0, 0.5, 0.5], ["Rh", "4h", 0, 0.1665, 0.5], ["O", "4i", 0.239, 0, 0.7339], ["O", "8j", 0.2467, 0.3308, 0.7333]], "relaxed_in": "r²SCAN", "starting_structure": "a guess, made by putting other elements into another crystal's structure, and relaxing or resizing it with learned potentials"}, "values": {"band_gap_eV": 0.85, "gap_type": "indirect", "least_direct_gap_eV": 0.98, "sizes_of_the_largest_moments_within_atomic_spheres_μB": {"Rh": 0.57}}, "ground_state": {"method": "r²SCAN", "program": "dft", "energy_above_hull_meV_per_atom": 0, "band_gap_eV": 0.0, "magnetic_order": "antiferromagnetic", "kind_of_order_is_decided_in_this_method": false}, "notes_on_the_results": {"notes": ["HSE06's state is the lower of two that were found with the d or f orbitals filled differently, by 9 meV per atom.", "HSE06 can hold up moments and open a false gap in a compound of a 4d or 5d metal that is really a metal, as many ruthenates and molybdates are.", "The structure was relaxed as a metal's, since r²SCAN leaves it no gap.", "The remaining notes are on the crystal's structure and ground state.", "The magnetic order is undecided, since the lowest states are too close to rank with confidence.", "The ground state's Fermi level lies about 0.2 eV below a gap of about 2.0 eV, with 2 holes between them for every 24 atoms."]}, "run_times": {"this_property": ["HSE06 single point with band energies, 3 runs (24 atoms, 75 k-points, spin-polarised): from 86 s (bands at 14 k-points) to 2.5 min (bands at 8 k-points) on 16 vCPUs, summing to 6.3 min.", "PBEsol+U single point, 6 runs (24 atoms, 12 k-points, spin-polarised): 8 to 17 s each on 4 vCPUs (Intel Xeon), summing to 73 s.", "PBEsol+U search for the lowest filling of the orbitals (24 atoms, 12 k-points, spin-polarised, light settings): 1.7 min on 4 vCPUs (Intel Xeon).", "Together these used 1.9 vCPU-hours."]}}